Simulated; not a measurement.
{"formula": "Ta2V2AuC3", "space_group": "P6_3/mmc", "property": "relaxed structure and formation energy", "method": {"name": "r²SCAN", "program": "dft", "known_error": "On magnetic metals in our tests, it missed measured formation enthalpies by 0.08 eV per atom and volumes by 2% on average. Its competing phases and elements may have used any of our builds. Put on one zero, their energies agreed within 0.13 meV per atom in nine of ten, but about one magnetic run in fifty ended in another state."}, "notes": ["A learned potential took the relaxation's first steps, and DFT finished it. No distortion of lower symmetry was looked for, except any that an order of spins or orbitals brings, so the crystal may be unstable against one.", "The values with spin–orbit coupling rest on a further run, with no atom moved and the spins started along c. All the others leave it out.", "The hull is built from a list of measured and predicted phases of these elements, in the same method. Most of those were relaxed by a learned potential and then loosely by DFT, which in a few left the potential's cell as it was.", "In our tests the cohesive energies of 22 transition metals missed by 0.4 eV per atom on average, and a compound carries its elements' errors in proportion.", "The states at the Fermi level are averaged over about 0.1 eV.", "A label such as C1 counts that element's sites, in the structure's order.", "The formation energy is relative to bcc Ta, bcc V, fcc Au and graphite.", "Our list of phases has no other structure of this formula, so none was compared.", "r²SCAN can give a metal moments that are too large, or that the real one lacks, and can choose the wrong order."], "caution": "Some of these results are doubtful; see the notes after them.", "structure": {"cell": {"a": 3.062, "c": 23.515}, "sites": [["Ta", "4f", "1/3", "2/3", 0.0572], ["V", "4e", 0, 0, 0.1564], ["Au", "2c", "1/3", "2/3", 0.25], ["C", "2a", 0, 0, 0], ["C", "4f", "1/3", "2/3", 0.6139]], "relaxed_in": "r²SCAN", "before_relaxation": {"source": "a calculated one, made by putting other elements into a structure from the Materials Project or the Crystallography Open Database and relaxing it with the learned potential PET-OMat", "space_group": "P6_3/mmc", "cell": {"a": 3.082, "c": 23.435}, "sites": [["Ta", "4f", "1/3", "2/3", 0.0577], ["V", "4e", 0, 0, 0.1563], ["Au", "2c", "1/3", "2/3", 0.25], ["C", "2a", 0, 0, 0], ["C", "4f", "1/3", "2/3", 0.6146]]}}, "values": {"formation_energy_eV_per_atom": -0.559, "energy_above_hull_meV_per_atom": 40, "cohesive_energy_eV_per_atom": 7.0, "band_gap_eV": 0.0, "states_at_fermi_level_per_eV_per_atom": 0.63, "unenhanced_sommerfeld_coefficient_mJ_per_K2_per_mol_of_atoms": 1.49, "density_g_per_cm3": 12.12, "volume_Å3_per_atom": 11.93, "magnetic_order": "antiferromagnetic", "kind_of_order_is_decided_in_this_method": false, "net_moment_μB_per_formula_unit": 0.0, "formation_energy_with_spin_orbit_eV_per_atom": -0.561, "band_gap_with_spin_orbit_eV": 0.0, "states_at_fermi_level_with_spin_orbit_per_eV_per_atom": 0.62, "dimensions_of_bonding": 3, "is_polar": false, "nearest_neighbours_Å": {"V–C": 2.03, "Ta–C": 2.21, "V–Au": 2.82}, "neighbours": {"Ta": "6 C (3 at 2.21 and 3 at 2.22 Å), 3 V at 2.93 Å and 9 Ta (6 at 3.06 and 3 at 3.22 Å) [TaC₆ octahedron]", "V": "3 C at 2.03 Å, 3 Au at 2.82 Å, 3 Ta at 2.93 Å and 6 V at 3.06 Å", "Au": "6 V at 2.82 Å and 6 Au at 3.06 Å [anticuboctahedron]", "C1": "6 Ta at 2.22 Å", "C2": "3 V at 2.03 Å and 3 Ta at 2.21 Å"}, "lowest_mixture_of_other_formulas": [{"formula": "Ta4C3", "space_group": "R-3m", "share_of_atoms": 0.438, "formation_energy_eV_per_atom": -0.715, "structure_is_from": "our own calculations"}, {"formula": "V6C5", "space_group": "P3_112", "share_of_atoms": 0.412, "formation_energy_eV_per_atom": -0.662, "structure_is_from": "the Materials Project"}, {"formula": "VAu3", "space_group": "P4/mmm", "share_of_atoms": 0.1, "formation_energy_eV_per_atom": -0.134, "structure_is_from": "Alexandria"}, {"formula": "Au", "share_of_atoms": 0.05}], "energy_above_that_mixture_meV_per_atom": 40}, "notes_on_the_results": {"notes": ["Through its 6 C, Ta shares edges with 9 Ta and 3 V, and corners with 3 Ta (Ta–C–Ta 180°) and 3 V. Through its 3 C, V shares edges with 3 Ta, and corners with 3 Ta and 6 V (V–C–V 98°). That count leaves out Au.", "The magnetic order is undecided, since the lowest states are too close to rank with confidence."]}, "run_times": {"relaxation_and_ground_state": ["The learned potential PET-OMat, first guess at the structure, which DFT may not use (16 atoms): 9 s on 4 vCPUs (AMD EPYC).", "r²SCAN single point, 5 runs (16 atoms): from 14 s (64 k-points, spin-polarised) to 31 s (288 k-points, spin-polarised, light settings) on 4 vCPUs (AMD EPYC), summing to 1.9 min.", "r²SCAN single point, 8 runs (spin-polarised): from 7 s (16 atoms, 288 k-points, light settings) to 58 s (32 atoms, 384 k-points) on 16 vCPUs (AMD EPYC), summing to 4.6 min.", "r²SCAN relaxation, 2 runs (spin-polarised, 5 steps): 19 s (16 atoms, 288 k-points) and 46 s (32 atoms, 96 k-points) on 16 vCPUs (AMD EPYC).", "r²SCAN single point (16 atoms, 288 k-points, spin-polarised, light settings): 1.8 min on 4 vCPUs (AMD EPYC).", "r²SCAN single point (32 atoms, 144 k-points, spin-polarised, light settings): 65 s on 16 vCPUs (AMD EPYC).", "r²SCAN single point with band energies (32 atoms, 384 k-points, bands at 141 k-points, spin-polarised): 1.9 min on 16 vCPUs (AMD EPYC).", "r²SCAN single point with density of states (32 atoms, 50 k-points, 400-point k-mesh for the density of states, spin-polarised): 54 s on 16 vCPUs (AMD EPYC).", "r²SCAN+SOC single point with density of states (32 atoms, 50 k-points, 400-point k-mesh for the density of states): 2.9 min on 16 vCPUs (AMD EPYC).", "Together these used 3.6 vCPU-hours."]}}